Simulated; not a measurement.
{"formula": "SrGe2I6", "space_group": "C2/m", "property": "one free layer's structure and bands, and the energy to peel it off the crystal", "method": {"name": "r²SCAN+rVV10, with HSE06 for the gap that is marked so", "program": "dft", "known_error": "In our tests its exfoliation energies lay within the wide scatter of measurements for three crystals and 35% under the one measurement for a fourth, the gaps of 11 monolayers were on average a fifth narrower than tunnelling spectra give on a substrate (which itself narrows them), and the ionisation energies of three dichalcogenides were within 0.15 eV of the usual values on a substrate, so that with the narrow gaps their affinities came out 0.4 to 0.6 eV too large, while wide-gap BN's ionisation energy was 1.5 eV too small. Those tests were all without HSE06."}, "notes": ["Here k is in the reciprocal vectors of the layer's cell.", "The layer's other figures leave out spin–orbit coupling.", "The shortest contact between the crystal's layers is I–I.", "The layer was relaxed with about 14 Å of vacuum between its images, keeping its symmetry, and wasn't tested for distortions or unstable vibrations. Its cell is converged to about 0.3% by its stress, with any steps made between relaxations in fixed cells.", "The space group and the ground state are the bulk crystal's, as are the sizes of the errors in the later notes, though their warnings about the method hold for the layer too.", "The remaining notes are on the crystal's structure and ground state.", "The gap of a halide in r²SCAN+rVV10 is typically 25 to 35% too narrow, by our tests.", "With spin–orbit coupling a gap in r²SCAN+rVV10 is usually too narrow, so it needn't be nearer the real one than the gap without."], "caution": "Some of these results are doubtful; see the notes after them.", "values": {"exfoliation_energy_meV_per_Å2": 11.2, "exfoliation_energy_meV_per_atom": 63, "exfoliation_energy_from_a_better_stacking_meV_per_Å2": 11.7, "layer_band_gap_eV": 2.65, "layer_gap_is_direct": false, "layer_least_direct_gap_eV": 2.78, "layer_valence_top_at": "a point near k = (0.23, −0.12)", "layer_conduction_bottom_at": "Γ", "layer_band_gap_hse06_eV": 3.08, "layer_band_gap_with_spin_orbit_eV": 2.53, "layer_ionisation_energy_eV": 6.32, "layer_electron_affinity_eV": 3.67, "layer_magnetic_order": "none", "layer_thickness_between_outermost_nuclei_Å": 3.72, "layer_strain_when_freed_percent": 0.0, "layer_spacing_in_the_crystal_Å": 7.0, "shortest_contact_between_layers_Å": 4.08}, "structure": {"free_layer": {"layer_group_in_its_standard_setting": "c2/m11", "cell": {"a": 4.376, "b": 11.689, "gamma": 100.79}, "columns": ["element", "x", "y", "height_Å"], "atoms": [["Sr", 0.0, 0.0, 0.0], ["Ge", 0.3293, 0.6587, -0.009], ["Ge", 0.6707, 0.3413, 0.009], ["I", 0.5651, 0.1303, -1.858], ["I", 0.8799, 0.7597, -1.76], ["I", 0.2233, 0.4465, -1.694], ["I", 0.7768, 0.5535, 1.694], ["I", 0.1202, 0.2403, 1.76], ["I", 0.4349, 0.8698, 1.858]], "relaxed_in": "r²SCAN+rVV10"}, "bulk_crystal": {"cell": {"a": 18.594, "b": 4.376, "c": 8.818, "beta": 101.38}, "sites": [["Sr", "2a", 0, 0, 0], ["Ge", "4i", 0.3291, 0, 0.6581], ["I", "4i", 0.1667, 0, 0.5779], ["I", "4i", 0.1786, 0, 0.108], ["I", "4i", 0.4969, 0, 0.7298]], "relaxed_in": "r²SCAN+rVV10", "starting_structure": "a calculated one from the Alexandria database"}}, "ground_state": {"method": "r²SCAN+rVV10", "program": "dft", "energy_above_hull_meV_per_atom": 23, "magnetic_order": "none"}, "notes_on_the_results": {"notes": ["By an estimate from runs of rigid layers, the crystal would gain 0.5 meV/Å² by sliding its layers to another stacking.", "Where the edges lie is less sure than the gap, since other valleys may come close.", "In HSE06, by the DFT code, at the same positions and without spin–orbit coupling, the layer's gap is 3.08 eV, indirect by 0.15 eV. The crystal's gap in HSE06 is 2.94 eV.", "In the DFT code's r²SCAN+rVV10, the layer's gap is 2.53 eV with spin–orbit coupling and 2.65 eV without."]}, "run_times": {"this_property": ["r²SCAN+rVV10 single point, 11 runs (9 atoms): from 20 s (12 k-points, cell with vacuum) to 34 s (48 k-points) on 4 vCPUs (Intel Xeon), summing to 5.2 min.", "r²SCAN+rVV10 relaxation in a fixed cell, 3 runs (9 atoms, 12 k-points, cell with vacuum): from 8 s (5 steps) to 11 s (4 steps) on 16 vCPUs, summing to 27 s.", "r²SCAN+rVV10 single point with band energies, 4 runs (9 atoms, 12 k-points): from 7 s (bands at 37 k-points) to 31 s (bands at 37 k-points, cell with vacuum) on 16 vCPUs, summing to 78 s.", "HSE06 single point with band energies (9 atoms, 12 k-points, bands at 2 k-points): 35 s on 32 vCPUs (Intel Xeon).", "HSE06 single point with band energies (9 atoms, 36 k-points, bands at 3 k-points): 34 s on 16 vCPUs (Intel Xeon).", "r²SCAN+rVV10+SOC single point with band energies, 2 runs (9 atoms, 10 k-points, cell with vacuum): 11 s (bands at 12 k-points) and 32 s (with a search for the band edges over many further k-points) on 16 vCPUs.", "Together these used 88 vCPU-minutes."]}}